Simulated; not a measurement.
{"material": "amorphous Si₃N₄ on GaSb", "family": "amorphous insulators on silicon, germanium and other cubic channels", "design": {"channel": "GaSb", "host": "Si", "guest": null, "share": 0.2, "nitrogen": 1}, "what": "one periodic stack of amorphous Si₃N₄ and GaSb(001), with two interfaces", "formula": "Ga48N124Sb40Si87", "method": "A stack is periodic, with two abrupt interfaces on GaSb(001), and has no native oxide, interlayer, hydrogen or fixed charge. Both of the channel's faces end in Ga. The insulator has just enough extra anions to take the electrons of the faces' cut bonds. The insulator was melted and quenched between the faces by the learned potential PET-MAD, with every mass set to 25 u, under restraints that keep the channel whole, its back bonds free of anions, the anions apart and the film unpolarised. Then r²SCAN relaxed it for up to about eight steps at one k-point, with the channel's inner planes held, and lined up the two sides by the potentials at their atoms. The insulator's edges are medians over 4 cells of the glass alone, which PET-MAD quenched and r²SCAN relaxed. They are from PBE0 with 1/ε∞ of exact exchange, in one snapshot of PET-MAD's zero-point and 300 K vibrations. The channel's edges are HSE06's at r²SCAN's lattice, with the valence edge raised as spin–orbit coupling raises r²SCAN's. The code is our DFT code, but for the channel's lattice and spin–orbit shift and the glass's ε∞, which are VASP's.", "check_against_measurements": {"summary": "This method failed its check, against internal photoemission from one group on 12 channels and photoemission from seven groups on silicon. Between channels, a change in the insulator's conduction edge over the channel's valence edge was 0.68 eV off (root mean square), where 0.5 was allowed and predicting no change gives 0.70. A change of insulator was 0.69 eV off for electrons, against 0.64, and 0.87 for holes, against 0.92. Without silica, both were about twice as far off as predicting no change. Against internal photoemission, the conduction edges of insulators other than silica lay 0.5 eV too low on silicon, on average, and 0.5 eV too high on germanium. Barriers for holes were 0.7 eV too high on average, and Al₂O₃'s and HfO₂'s on silicon 0.9 to 2.3 eV too high. Nine of the alloy channels weren't compared, SiGe among them. The channel's gap, which the barrier for electrons subtracts, is unchecked, as are the density, the permittivity and the bonds.", "properties": {}}, "caveats": ["The potential feels no long-range field, and it sets where the ions near the interface end up, and so the interface's dipole. Melting eight pairs again in r²SCAN moved their mean barriers by up to 0.7 eV, and the standard errors leave that out.", "A stack has a gap if r²SCAN gives it over 0.3 eV at its one k-point. The others are averaged in, and the mean is unsound if they are the majority.", "By our own rule, a cell is partly crystallised if its cations' strongest Bragg peak is over half a perfect crystal's. Glassy ones have 0.15 to 0.4 of it, and some lie between.", "The hybrid's gaps of these glasses can miss those of real films by about 2 eV either way. Silica's is 9.9 eV against a measured 8.9 (Afanas'ev and Stesmans, 2000)."], "this_stack": {"electron_barrier_ev": null, "hole_barrier_ev": null, "r2scan_gap_at_one_k_point_ev": 0.138}, "mean_of_all_stacks": {"electron_barrier_ev": null, "hole_barrier_ev": null, "percent_with_a_gap": 40.0}, "partly_crystallised": false, "strongest_bragg_peak_of_the_cations": 0.147, "mean_atom_of_the_channel_faces": {"bonds_to_insulator_anions": 1.625, "bonds_to_insulator_cations": 0.25, "bonds_along_the_face": 0.125, "share_with_under_four_bonds": 0.312}, "largest_force_left_ev_angstrom": 0.047, "quench_ps": 13.8, "structure_from_learned_potential": {"lattice_angstrom": [[12.272, 0.0, 0.0], [0.0, 12.272, 0.0], [0.0, 0.0, 34.187]], "sites_fractional": [["Ga", 0.0253, 0.0706, 0.4377], ["Ga", 0.2078, 0.1564, 0.4444], ["Ga", 0.9966, 0.4553, 0.4496], ["Ga", 0.2982, 0.8169, 0.4358], ["Ga", 0.5079, 0.9913, 0.462], ["Ga", 0.7638, 0.2978, 0.444], ["Ga", 0.5239, 0.5389, 0.4347], ["Ga", 0.7075, 0.7372, 0.4611], ["Sb", 0.1373, 0.3544, 0.4051], ["Sb", 0.3957, 0.1218, 0.4081], ["Sb", 0.1162, 0.8846, 0.4031], ["Sb", 0.3625, 0.6352, 0.4013], ["Sb", 0.6298, 0.3937, 0.3947], ["Sb", 0.8591, 0.1423, 0.3988], ["Sb", 0.6239, 0.8745, 0.4083], ["Sb", 0.8794, 0.6294, 0.416], ["Ga", 0.0009, 0.2537, 0.3577], ["Ga", 0.2599, 0.0067, 0.3605], ["Ga", 0.994, 0.7432, 0.3625], ["Ga", 0.2409, 0.4929, 0.3591], ["Ga", 0.4995, 0.2519, 0.3594], ["Ga", 0.747, 0.9964, 0.3598], ["Ga", 0.5039, 0.7546, 0.3591], ["Ga", 0.77, 0.5211, 0.3593], ["Sb", 0.125, 0.125, 0.3141], ["Sb", 0.375, 0.375, 0.3141], ["Sb", 0.125, 0.625, 0.3141], ["Sb", 0.375, 0.875, 0.3141], ["Sb", 0.625, 0.125, 0.3141], ["Sb", 0.875, 0.375, 0.3141], ["Sb", 0.625, 0.625, 0.3141], ["Sb", 0.875, 0.875, 0.3141], ["Ga", 0.0, 0.0, 0.2692], ["Ga", 0.25, 0.25, 0.2692], ["Ga", 0.0, 0.5, 0.2692], ["Ga", 0.25, 0.75, 0.2692], ["Ga", 0.5, 0.0, 0.2692], ["Ga", 0.75, 0.25, 0.2692], ["Ga", 0.5, 0.5, 0.2692], ["Ga", 0.75, 0.75, 0.2692], ["Sb", 0.125, 0.375, 0.2244], ["Sb", 0.375, 0.125, 0.2244], ["Sb", 0.125, 0.875, 0.2244], ["Sb", 0.375, 0.625, 0.2244], ["Sb", 0.625, 0.375, 0.2244], ["Sb", 0.875, 0.125, 0.2244], ["Sb", 0.625, 0.875, 0.2244], ["Sb", 0.875, 0.625, 0.2244], ["Ga", 0.0, 0.25, 0.1795], ["Ga", 0.25, 0.0, 0.1795], ["Ga", 0.0, 0.75, 0.1795], ["Ga", 0.25, 0.5, 0.1795], ["Ga", 0.5, 0.25, 0.1795], ["Ga", 0.75, 0.0, 0.1795], ["Ga", 0.5, 0.75, 0.1795], ["Ga", 0.75, 0.5, 0.1795], ["Sb", 0.125, 0.125, 0.1346], ["Sb", 0.375, 0.375, 0.1346], ["Sb", 0.125, 0.625, 0.1346], ["Sb", 0.375, 0.875, 0.1346], ["Sb", 0.625, 0.125, 0.1346], ["Sb", 0.875, 0.375, 0.1346], ["Sb", 0.625, 0.625, 0.1346], ["Sb", 0.875, 0.875, 0.1346], ["Ga", 0.0046, 0.9965, 0.0883], ["Ga", 0.2681, 0.2328, 0.0908], ["Ga", 0.992, 0.5071, 0.0928], ["Ga", 0.261, 0.7388, 0.0894], ["Ga", 0.5033, 0.0008, 0.0869], ["Ga", 0.752, 0.2474, 0.0863], ["Ga", 0.4917, 0.5062, 0.0897], ["Ga", 0.7474, 0.7551, 0.0897], ["Sb", 0.1342, 0.3745, 0.0609], ["Sb", 0.3905, 0.1216, 0.0362], ["Sb", 0.1315, 0.86, 0.0482], ["Sb", 0.3924, 0.6333, 0.0385], ["Sb", 0.6136, 0.3813, 0.0455], ["Sb", 0.8837, 0.1218, 0.0407], ["Sb", 0.6364, 0.8831, 0.0399], ["Sb", 0.8719, 0.635, 0.0442], ["Ga", 0.9892, 0.3014, 0.0127], ["Ga", 0.2736, 0.9639, 0.0035], ["Ga", 0.0107, 0.7341, 0.9984], ["Ga", 0.259, 0.4819, 0.0133], ["Ga", 0.5191, 0.1682, 0.9694], ["Ga", 0.7561, 0.0015, 0.9871], ["Ga", 0.5153, 0.8143, 0.9807], ["Ga", 0.6976, 0.5552, 0.0114], ["Si", 0.4599, 0.511, 0.7752], ["Si", 0.8576, 0.3739, 0.9506], ["N", 0.1494, 0.5526, 0.6377], ["Si", 0.5913, 0.56, 0.5122], ["N", 0.6264, 0.0263, 0.5042], ["N", 0.2059, 0.3873, 0.7499], ["Si", 0.6543, 0.5192, 0.6988], ["Si", 0.5851, 0.3023, 0.6648], ["N", 0.0567, 0.8385, 0.8007], ["N", 0.0721, 0.4926, 0.4982], ["N", 0.2283, 0.8633, 0.8462], ["Si", 0.7887, 0.9342, 0.7229], ["N", 0.6928, 0.4622, 0.5204], ["N", 0.9967, 0.4482, 0.838], ["N", 0.3879, 0.9257, 0.8999], ["Si", 0.6095, 0.3515, 0.5139], ["N", 0.0297, 0.0984, 0.6484], ["Si", 0.1739, 0.5786, 0.5891], ["N", 0.0371, 0.2176, 0.5175], ["N", 0.7307, 0.8124, 0.8656], ["Si", 0.1776, 0.3284, 0.9338], ["Si", 0.4453, 0.1391, 0.718], ["Si", 0.7967, 0.6866, 0.8559], ["Si", 0.8555, 0.7022, 0.6993], ["Si", 0.7064, 0.2953, 0.8582], ["N", 0.444, 0.3644, 0.8685], ["Si", 0.7812, 0.4285, 0.6383], ["N", 0.889, 0.3562, 0.4684], ["N", 0.5255, 0.601, 0.8887], ["Si", 0.1131, 0.5237, 0.8285], ["Si", 0.8682, 0.3857, 0.7211], ["Si", 0.4327, 0.9047, 0.5778], ["Si", 0.7641, 0.2361, 0.7903], ["Si", 0.2689, 0.0237, 0.5838], ["Si", 0.0269, 0.7639, 0.8442], ["Si", 0.8956, 0.9482, 0.5798], ["N", 0.7217, 0.6378, 0.6876], ["N", 0.7939, 0.5525, 0.8378], ["Si", 0.8114, 0.0011, 0.7997], ["N", 0.902, 0.7308, 0.8258], ["Si", 0.2336, 0.8022, 0.6141], ["Si", 0.3669, 0.0958, 0.8015], ["Si", 0.1556, 0.0715, 0.9212], ["N", 0.4682, 0.1476, 0.9154], ["Si", 0.3044, 0.9697, 0.8622], ["Si", 0.3044, 0.8767, 0.9358], ["Si", 0.6723, 0.9128, 0.5316], ["Si", 0.1799, 0.1997, 0.5299], ["N", 0.6123, 0.2459, 0.5487], ["Si", 0.1721, 0.1155, 0.8283], ["N", 0.9695, 0.2339, 0.8805], ["N", 0.9737, 0.0574, 0.5679], ["Si", 0.764, 0.5003, 0.8829], ["Si", 0.4493, 0.7281, 0.6453], ["N", 0.3726, 0.6275, 0.6687], ["N", 0.0603, 0.6322, 0.9548], ["Si", 0.0106, 0.5401, 0.6605], ["N", 0.864, 0.4221, 0.9035], ["N", 0.5414, 0.805, 0.6758], ["N", 0.9314, 0.2613, 0.6994], ["N", 0.6422, 0.9668, 0.7261], ["Si", 0.2692, 0.9668, 0.5036], ["N", 0.0815, 0.411, 0.9112], ["N", 0.0962, 0.5597, 0.7805], ["Si", 0.9837, 0.1807, 0.9266], ["Si", 0.9327, 0.7903, 0.7804], ["Si", 0.6221, 0.6436, 0.9233], ["Si", 0.9732, 0.5133, 0.5337], ["Si", 0.2796, 0.3495, 0.7891], ["N", 0.4875, 0.449, 0.5098], ["Si", 0.2055, 0.5319, 0.7502], ["N", 0.7157, 0.5124, 0.604], ["Si", 0.6254, 0.8717, 0.8403], ["N", 0.375, 0.8062, 0.6122], ["N", 0.5131, 0.2202, 0.63], ["N", 0.8624, 0.9521, 0.6283], ["N", 0.5563, 0.4682, 0.6612], ["N", 0.2796, 0.5201, 0.557], ["Si", 0.174, 0.4453, 0.5311], ["Si", 0.6986, 0.8697, 0.9112], ["Si", 0.7052, 0.0935, 0.8618], ["N", 0.8724, 0.6124, 0.5384], ["Si", 0.3923, 0.4349, 0.5496], ["Si", 0.0863, 0.7526, 0.9287], ["Si", 0.0576, 0.7829, 0.6724], ["N", 0.3361, 0.9529, 0.5459], ["N", 0.5334, 0.7849, 0.8264], ["Si", 0.7392, 0.2119, 0.9447], ["Si", 0.7263, 0.9316, 0.6164], ["N", 0.2872, 0.2263, 0.8177], ["N", 0.8491, 0.0463, 0.7011], ["Si", 0.8494, 0.1707, 0.7259], ["N", 0.3369, 0.5803, 0.767], ["Si", 0.0355, 0.2365, 0.6646], ["N", 0.005, 0.8118, 0.8909], ["N", 0.9208, 0.4606, 0.6293], ["N", 0.1748, 0.9176, 0.5956], ["N", 0.3597, 0.92, 0.468], ["N", 0.3605, 0.4073, 0.6958], ["N", 0.5388, 0.2559, 0.7095], ["N", 0.7817, 0.8239, 0.6932], ["N", 0.6669, 0.1204, 0.9703], ["Si", 0.4397, 0.516, 0.6887], ["Si", 0.4859, 0.6689, 0.8453], ["Si", 0.8832, 0.7557, 0.5221], ["N", 0.6162, 0.5504, 0.9632], ["Si", 0.87, 0.4551, 0.8132], ["N", 0.9653, 0.7623, 0.4823], ["Si", 0.583, 0.2911, 0.5939], ["N", 0.8839, 0.468, 0.765], ["N", 0.6177, 0.9808, 0.8822], ["Si", 0.9835, 0.3876, 0.593], ["N", 0.7589, 0.4306, 0.689], ["Si", 0.5866, 0.0069, 0.7685], ["N", 0.1662, 0.6003, 0.712], ["N", 0.1912, 0.4296, 0.969], ["Si", 0.1094, 0.8362, 0.5587], ["N", 0.9645, 0.6787, 0.665], ["Si", 0.4317, 0.2839, 0.9118], ["Si", 0.9528, 0.1014, 0.5212], ["N", 0.8071, 0.3324, 0.8246], ["Si", 0.6847, 0.1586, 0.5131], ["N", 0.337, 0.2204, 0.7272], ["N", 0.0207, 0.8448, 0.9607], ["N", 0.6892, 0.3151, 0.6295], ["N", 0.5554, 0.8527, 0.5596], ["Si", 0.2441, 0.3202, 0.7065], ["N", 0.5341, 0.524, 0.7296], ["N", 0.1511, 0.8819, 0.5118], ["N", 0.247, 0.3274, 0.529], ["N", 0.6624, 0.1919, 0.826], ["N", 0.4612, 0.0429, 0.6835], ["Si", 0.98, 0.3751, 0.8797], ["N", 0.5316, 0.652, 0.6145], ["Si", 0.677, 0.7585, 0.6677], ["N", 0.8244, 0.1166, 0.7739], ["N", 0.1163, 0.199, 0.9428], ["Si", 0.0291, 0.8805, 0.4864], ["N", 0.9612, 0.8366, 0.5572], ["Si", 0.0526, 0.1342, 0.6], ["N", 0.3729, 0.8575, 0.9785], ["Si", 0.9455, 0.9975, 0.6665], ["N", 0.5934, 0.631, 0.4699], ["Si", 0.3065, 0.3432, 0.8594], ["N", 0.2888, 0.3003, 0.9063], ["Si", 0.2277, 0.6292, 0.6717], ["N", 0.8798, 0.2292, 0.9538], ["N", 0.7565, 0.9596, 0.5676], ["N", 0.7214, 0.3487, 0.9588], ["N", 0.6993, 0.7897, 0.6183], ["N", 0.42, 0.3757, 0.7765], ["Si", 0.432, 0.3297, 0.7296], ["N", 0.2341, 0.1052, 0.4971], ["N", 0.0016, 0.0433, 0.9105], ["N", 0.6652, 0.971, 0.8062], ["N", 0.2194, 0.9833, 0.9504], ["N", 0.2273, 0.7658, 0.9165], ["Si", 0.2394, 0.7343, 0.8667], ["N", 0.4699, 0.0795, 0.7648], ["N", 0.807, 0.9257, 0.9363], ["N", 0.7756, 0.2847, 0.7436], ["N", 0.5155, 0.5466, 0.8187], ["N", 0.4985, 0.416, 0.5862], ["N", 0.0145, 0.897, 0.6884], ["N", 0.7515, 0.6275, 0.9027], ["N", 0.1246, 0.6561, 0.8528], ["N", 0.3448, 0.6771, 0.8408], ["Si", 0.0682, 0.4928, 0.954], ["N", 0.6094, 0.7815, 0.9364], ["N", 0.167, 0.7171, 0.5788], ["Si", 0.4783, 0.0309, 0.8889], ["Si", 0.5985, 0.4097, 0.967], ["N", 0.8469, 0.8976, 0.7682], ["N", 0.6416, 0.639, 0.5497], ["N", 0.2143, 0.0747, 0.8755], ["N", 0.1845, 0.1334, 0.5762], ["N", 0.7526, 0.8098, 0.5096], ["N", 0.404, 0.0266, 0.6046], ["N", 0.9758, 0.487, 0.7045], ["Si", 0.3184, 0.7002, 0.7912], ["N", 0.9078, 0.3923, 0.5494], ["Si", 0.5723, 0.5172, 0.6124], ["N", 0.4194, 0.0387, 0.8422], ["Si", 0.9469, 0.9078, 0.9246], ["N", 0.6173, 0.9978, 0.6394], ["Si", 0.9834, 0.5577, 0.7483], ["N", 0.8352, 0.0413, 0.8481], ["Si", 0.5314, 0.4744, 0.8624], ["Si", 0.7504, 0.5471, 0.556], ["Si", 0.9598, 0.1089, 0.8575], ["N", 0.0767, 0.4872, 0.5699], ["N", 0.7226, 0.1985, 0.8951], ["Si", 0.6089, 0.7361, 0.5839], ["N", 0.9232, 0.6905, 0.7438], ["N", 0.1908, 0.7621, 0.659], ["N", 0.9716, 0.006, 0.4854], ["N", 0.9567, 0.4272, 0.9796], ["Si", 0.4967, 0.082, 0.6353], ["N", 0.156, 0.2853, 0.6747], ["N", 0.2693, 0.8046, 0.7689], ["Si", 0.1936, 0.8852, 0.7976], ["N", 0.6521, 0.4149, 0.8764], ["N", 0.8298, 0.1743, 0.5168], ["Si", 0.9126, 0.2947, 0.5124], ["N", 0.4957, 0.3285, 0.953], ["N", 0.2311, 0.4285, 0.8303], ["N", 0.0418, 0.1068, 0.8199], ["N", 0.0177, 0.2672, 0.6112], ["N", 0.649, 0.258, 0.4787], ["Si", 0.5633, 0.9456, 0.6833], ["N", 0.2423, 0.0273, 0.7968]]}, "structure_after_r2scan": {"lattice_angstrom": [[12.272, 0.0, 0.0], [0.0, 12.272, 0.0], [0.0, 0.0, 34.187]], "sites_fractional": [["Ga", 0.0169, 0.0515, 0.438], ["Ga", 0.1918, 0.1476, 0.4462], ["Ga", 0.9921, 0.4525, 0.4512], ["Ga", 0.2864, 0.8136, 0.4382], ["Ga", 0.499, 0.9885, 0.4647], ["Ga", 0.7586, 0.2956, 0.4451], ["Ga", 0.5149, 0.5344, 0.4344], ["Ga", 0.6929, 0.7323, 0.4628], ["Sb", 0.1351, 0.3539, 0.4054], ["Sb", 0.3887, 0.1236, 0.4087], ["Sb", 0.1141, 0.8832, 0.401], ["Sb", 0.356, 0.6349, 0.4018], ["Sb", 0.6274, 0.3915, 0.3956], ["Sb", 0.8567, 0.1402, 0.4007], ["Sb", 0.6181, 0.8742, 0.4084], ["Sb", 0.8747, 0.6275, 0.4161], ["Ga", 0.9984, 0.2512, 0.3587], ["Ga", 0.2568, 0.0048, 0.3604], ["Ga", 0.9919, 0.7405, 0.3623], ["Ga", 0.2391, 0.4915, 0.3591], ["Ga", 0.4991, 0.25, 0.3596], ["Ga", 0.7465, 0.9966, 0.3604], ["Ga", 0.5, 0.752, 0.3598], ["Ga", 0.7672, 0.5193, 0.3596], ["Sb", 0.125, 0.125, 0.3141], ["Sb", 0.375, 0.375, 0.3141], ["Sb", 0.125, 0.625, 0.3141], ["Sb", 0.375, 0.875, 0.3141], ["Sb", 0.625, 0.125, 0.3141], ["Sb", 0.875, 0.375, 0.3141], ["Sb", 0.625, 0.625, 0.3141], ["Sb", 0.875, 0.875, 0.3141], ["Ga", 0.0, 0.0, 0.2692], ["Ga", 0.25, 0.25, 0.2692], ["Ga", 0.0, 0.5, 0.2692], ["Ga", 0.25, 0.75, 0.2692], ["Ga", 0.5, 0.0, 0.2692], ["Ga", 0.75, 0.25, 0.2692], ["Ga", 0.5, 0.5, 0.2692], ["Ga", 0.75, 0.75, 0.2692], ["Sb", 0.125, 0.375, 0.2244], ["Sb", 0.375, 0.125, 0.2244], ["Sb", 0.125, 0.875, 0.2244], ["Sb", 0.375, 0.625, 0.2244], ["Sb", 0.625, 0.375, 0.2244], ["Sb", 0.875, 0.125, 0.2244], ["Sb", 0.625, 0.875, 0.2244], ["Sb", 0.875, 0.625, 0.2244], ["Ga", 0.0, 0.25, 0.1795], ["Ga", 0.25, 0.0, 0.1795], ["Ga", 0.0, 0.75, 0.1795], ["Ga", 0.25, 0.5, 0.1795], ["Ga", 0.5, 0.25, 0.1795], ["Ga", 0.75, 0.0, 0.1795], ["Ga", 0.5, 0.75, 0.1795], ["Ga", 0.75, 0.5, 0.1795], ["Sb", 0.125, 0.125, 0.1346], ["Sb", 0.375, 0.375, 0.1346], ["Sb", 0.125, 0.625, 0.1346], ["Sb", 0.375, 0.875, 0.1346], ["Sb", 0.625, 0.125, 0.1346], ["Sb", 0.875, 0.375, 0.1346], ["Sb", 0.625, 0.625, 0.1346], ["Sb", 0.875, 0.875, 0.1346], ["Ga", 0.0044, 0.9955, 0.0887], ["Ga", 0.2679, 0.2333, 0.0911], ["Ga", 0.9896, 0.509, 0.0935], ["Ga", 0.2613, 0.7387, 0.0892], ["Ga", 0.5029, 0.0005, 0.0866], ["Ga", 0.7528, 0.2448, 0.0867], ["Ga", 0.4945, 0.5032, 0.0893], ["Ga", 0.7466, 0.7554, 0.0899], ["Sb", 0.1342, 0.3785, 0.0622], ["Sb", 0.3843, 0.1175, 0.036], ["Sb", 0.1256, 0.8538, 0.0481], ["Sb", 0.3935, 0.6307, 0.0374], ["Sb", 0.6059, 0.3651, 0.0463], ["Sb", 0.8834, 0.1185, 0.0402], ["Sb", 0.6333, 0.8792, 0.0405], ["Sb", 0.8656, 0.6292, 0.0443], ["Ga", 0.991, 0.298, 0.0155], ["Ga", 0.2678, 0.9571, 0.0038], ["Ga", 0.0065, 0.7232, 0.9989], ["Ga", 0.2573, 0.4791, 0.012], ["Ga", 0.5145, 0.1585, 0.9701], ["Ga", 0.7527, 0.9938, 0.9877], ["Ga", 0.509, 0.8015, 0.983], ["Ga", 0.6939, 0.5385, 0.0127], ["Si", 0.4544, 0.5008, 0.7761], ["Si", 0.8527, 0.3611, 0.9515], ["N", 0.1415, 0.5474, 0.6392], ["Si", 0.5811, 0.5528, 0.5125], ["N", 0.6189, 0.0213, 0.5054], ["N", 0.2011, 0.3783, 0.7506], ["Si", 0.6466, 0.5103, 0.6991], ["Si", 0.5818, 0.2938, 0.6656], ["N", 0.0515, 0.8279, 0.8012], ["N", 0.0656, 0.4885, 0.4998], ["N", 0.2226, 0.8529, 0.847], ["Si", 0.7829, 0.9258, 0.7233], ["N", 0.6837, 0.456, 0.5204], ["N", 0.9909, 0.4377, 0.8389], ["N", 0.3825, 0.9161, 0.9006], ["Si", 0.5998, 0.3454, 0.514], ["N", 0.0216, 0.093, 0.6491], ["Si", 0.1668, 0.5735, 0.5908], ["N", 0.0318, 0.2157, 0.5185], ["N", 0.7258, 0.8021, 0.8674], ["Si", 0.1726, 0.3165, 0.9344], ["Si", 0.4413, 0.1308, 0.7191], ["Si", 0.7915, 0.6766, 0.857], ["Si", 0.8486, 0.6936, 0.7001], ["Si", 0.6998, 0.2855, 0.8589], ["N", 0.4389, 0.3545, 0.8693], ["Si", 0.7726, 0.4212, 0.6383], ["N", 0.8839, 0.3554, 0.4695], ["N", 0.5206, 0.5909, 0.8897], ["Si", 0.1071, 0.5134, 0.8293], ["Si", 0.8609, 0.3781, 0.7216], ["Si", 0.4249, 0.8986, 0.5793], ["Si", 0.7563, 0.2276, 0.7907], ["Si", 0.2634, 0.0201, 0.5855], ["Si", 0.0216, 0.7538, 0.8446], ["Si", 0.8885, 0.9471, 0.58], ["N", 0.7149, 0.6292, 0.6888], ["N", 0.7913, 0.5428, 0.8392], ["Si", 0.8059, 0.9923, 0.8003], ["N", 0.8955, 0.7232, 0.8267], ["Si", 0.2283, 0.798, 0.617], ["Si", 0.3621, 0.0866, 0.8022], ["Si", 0.1496, 0.0607, 0.9214], ["N", 0.4629, 0.1371, 0.9163], ["Si", 0.2987, 0.9599, 0.8626], ["Si", 0.2997, 0.8669, 0.9366], ["Si", 0.663, 0.9074, 0.5329], ["Si", 0.1746, 0.1962, 0.5313], ["N", 0.6038, 0.2398, 0.5489], ["Si", 0.1665, 0.1058, 0.8287], ["N", 0.9644, 0.2239, 0.8813], ["N", 0.9662, 0.0562, 0.5689], ["Si", 0.7596, 0.4901, 0.8841], ["Si", 0.4428, 0.7199, 0.6465], ["N", 0.3654, 0.6191, 0.6697], ["N", 0.0572, 0.621, 0.9561], ["Si", 0.0019, 0.5348, 0.6611], ["N", 0.8591, 0.4116, 0.9048], ["N", 0.5355, 0.7956, 0.6769], ["N", 0.9252, 0.2542, 0.7007], ["N", 0.6371, 0.9567, 0.7273], ["Si", 0.2617, 0.9628, 0.505], ["N", 0.0756, 0.3989, 0.9123], ["N", 0.0901, 0.5493, 0.7814], ["Si", 0.9787, 0.1698, 0.9271], ["Si", 0.9265, 0.7817, 0.7811], ["Si", 0.6171, 0.6342, 0.9244], ["Si", 0.9652, 0.5083, 0.535], ["Si", 0.2747, 0.3399, 0.7896], ["N", 0.4783, 0.4417, 0.5107], ["Si", 0.1999, 0.5227, 0.7512], ["N", 0.706, 0.5052, 0.6043], ["Si", 0.6213, 0.8624, 0.8418], ["N", 0.3687, 0.8004, 0.6141], ["N", 0.5087, 0.2111, 0.6313], ["N", 0.8578, 0.9435, 0.6285], ["N", 0.5493, 0.4611, 0.6617], ["N", 0.2712, 0.516, 0.5588], ["Si", 0.1662, 0.4422, 0.533], ["Si", 0.6938, 0.8591, 0.9128], ["Si", 0.6986, 0.0828, 0.8616], ["N", 0.8629, 0.6062, 0.5396], ["Si", 0.3808, 0.4251, 0.55], ["Si", 0.0823, 0.7417, 0.9292], ["Si", 0.05, 0.7765, 0.6735], ["N", 0.3293, 0.9487, 0.5473], ["N", 0.5314, 0.7739, 0.8275], ["Si", 0.7334, 0.2005, 0.9447], ["Si", 0.7207, 0.9225, 0.6173], ["N", 0.2819, 0.2163, 0.8182], ["N", 0.842, 0.0392, 0.7016], ["Si", 0.8428, 0.1628, 0.7266], ["N", 0.3315, 0.5701, 0.7683], ["Si", 0.0284, 0.23, 0.666], ["N", 0.001, 0.8016, 0.8916], ["N", 0.9117, 0.4556, 0.6301], ["N", 0.1702, 0.9135, 0.5981], ["N", 0.3522, 0.9182, 0.469], ["N", 0.3551, 0.3973, 0.6962], ["N", 0.5344, 0.2471, 0.7102], ["N", 0.7751, 0.8152, 0.6938], ["N", 0.6616, 0.1107, 0.9716], ["Si", 0.4328, 0.5068, 0.6893], ["Si", 0.4815, 0.6589, 0.8462], ["Si", 0.8702, 0.7441, 0.5215], ["N", 0.6116, 0.5401, 0.9645], ["Si", 0.8645, 0.4447, 0.8139], ["N", 0.9543, 0.7581, 0.4828], ["Si", 0.5741, 0.2835, 0.5944], ["N", 0.8787, 0.4585, 0.7657], ["N", 0.6122, 0.9697, 0.8834], ["Si", 0.9755, 0.3828, 0.5943], ["N", 0.7493, 0.4198, 0.6893], ["Si", 0.5821, 0.9979, 0.7696], ["N", 0.1607, 0.5932, 0.7137], ["N", 0.1864, 0.417, 0.9699], ["Si", 0.11, 0.8321, 0.5611], ["N", 0.9576, 0.673, 0.6657], ["Si", 0.4267, 0.2733, 0.9123], ["Si", 0.9469, 0.1003, 0.522], ["N", 0.7998, 0.323, 0.8251], ["Si", 0.678, 0.1547, 0.5138], ["N", 0.3326, 0.212, 0.7278], ["N", 0.0165, 0.8335, 0.9614], ["N", 0.6825, 0.3081, 0.6293], ["N", 0.5478, 0.8474, 0.5611], ["Si", 0.2395, 0.3109, 0.7073], ["N", 0.5276, 0.5138, 0.7304], ["N", 0.1442, 0.8776, 0.5141], ["N", 0.2429, 0.3253, 0.5312], ["N", 0.6554, 0.1834, 0.8266], ["N", 0.457, 0.0343, 0.6848], ["Si", 0.9742, 0.3647, 0.8804], ["N", 0.5235, 0.6444, 0.6151], ["Si", 0.6706, 0.7491, 0.6683], ["N", 0.8161, 0.1078, 0.7743], ["N", 0.1114, 0.1878, 0.9435], ["Si", 0.0088, 0.8749, 0.4988], ["N", 0.958, 0.8401, 0.553], ["Si", 0.0461, 0.1306, 0.6012], ["N", 0.3682, 0.8514, 0.9797], ["Si", 0.9388, 0.9909, 0.6672], ["N", 0.5823, 0.6252, 0.4705], ["Si", 0.3013, 0.3323, 0.8598], ["N", 0.2839, 0.2898, 0.9068], ["Si", 0.2205, 0.6223, 0.6732], ["N", 0.8734, 0.2168, 0.954], ["N", 0.7495, 0.9531, 0.5685], ["N", 0.7162, 0.337, 0.9599], ["N", 0.6921, 0.7812, 0.6189], ["N", 0.415, 0.3659, 0.7773], ["Si", 0.4282, 0.3214, 0.7302], ["N", 0.2285, 0.1013, 0.4987], ["N", 0.9968, 0.0328, 0.9113], ["N", 0.6603, 0.9625, 0.8078], ["N", 0.2136, 0.9732, 0.9509], ["N", 0.2232, 0.7555, 0.9175], ["Si", 0.2345, 0.7241, 0.8675], ["N", 0.4654, 0.0716, 0.7659], ["N", 0.8031, 0.9148, 0.9379], ["N", 0.7694, 0.2765, 0.7442], ["N", 0.5103, 0.5364, 0.8197], ["N", 0.4875, 0.4066, 0.587], ["N", 0.007, 0.8906, 0.6893], ["N", 0.7459, 0.6175, 0.9038], ["N", 0.1189, 0.6456, 0.854], ["N", 0.3403, 0.6684, 0.8416], ["Si", 0.0634, 0.4807, 0.9547], ["N", 0.6053, 0.7713, 0.9388], ["N", 0.1603, 0.7129, 0.5816], ["Si", 0.4728, 0.0205, 0.8894], ["Si", 0.5941, 0.3997, 0.9659], ["N", 0.8411, 0.8891, 0.7687], ["N", 0.6312, 0.6322, 0.55], ["N", 0.2075, 0.0641, 0.8759], ["N", 0.178, 0.1293, 0.5774], ["N", 0.7411, 0.8026, 0.5108], ["N", 0.3974, 0.02, 0.6064], ["N", 0.9662, 0.4811, 0.7049], ["Si", 0.3137, 0.6905, 0.7918], ["N", 0.9005, 0.3877, 0.5506], ["Si", 0.5624, 0.5088, 0.6126], ["N", 0.4144, 0.0294, 0.8431], ["Si", 0.943, 0.8973, 0.9253], ["N", 0.6122, 0.9883, 0.6407], ["Si", 0.9772, 0.5494, 0.749], ["N", 0.8297, 0.0328, 0.8486], ["Si", 0.5262, 0.4645, 0.8634], ["Si", 0.7395, 0.5398, 0.5564], ["Si", 0.954, 0.1003, 0.8576], ["N", 0.068, 0.4838, 0.5715], ["N", 0.7149, 0.1874, 0.8954], ["Si", 0.6008, 0.7288, 0.5846], ["N", 0.9167, 0.6822, 0.7446], ["N", 0.1842, 0.7564, 0.6614], ["N", 0.9645, 0.0014, 0.4877], ["N", 0.9519, 0.4156, 0.9808], ["Si", 0.4918, 0.0738, 0.6368], ["N", 0.1498, 0.2769, 0.6759], ["N", 0.2648, 0.795, 0.7697], ["Si", 0.1882, 0.8747, 0.7983], ["N", 0.6468, 0.4053, 0.8777], ["N", 0.8237, 0.1724, 0.5174], ["Si", 0.9065, 0.292, 0.5133], ["N", 0.4898, 0.3184, 0.9539], ["N", 0.2248, 0.4174, 0.8312], ["N", 0.0361, 0.0985, 0.82], ["N", 0.0117, 0.2634, 0.6127], ["N", 0.6428, 0.2526, 0.4791], ["Si", 0.5576, 0.9358, 0.6847], ["N", 0.238, 0.0167, 0.7979]]}, "definitions": "The barrier for holes is the channel's valence edge less the insulator's, and that for electrons is the insulator's conduction edge less the channel's. By our own rule, the glass's valence edge passes over one filled level for every 20 anions, which in oxides usually puts it 0.2 to 0.7 eV under the highest, and with nitrogen can put it further. Its conduction edge passes over up to as many empty levels that are spread over fewer than ten atoms.", "notes_on_the_results": {"why_null": "Most of this design's stacks have no gap, so charge can cross their interfaces and pin the line-up. The mean barriers are left null, as are those of each stack with no gap."}, "run_times": ["r²SCAN and HSE06 on the channel's crystal in our DFT code (8 atoms): 64 s on 16 vCPUs (AMD EPYC).", "melt, quench and vibrations of the glass with PET-MAD, 6 runs (133 atoms): 1,193 to 2,616 s each on 4 vCPUs (AMD EPYC, Intel Xeon).", "r²SCAN relaxation of the glass in our DFT code, 4 runs (133 atoms): 79 to 290 s each on 16 vCPUs (AMD EPYC, Intel Xeon).", "levels of the glass in our DFT code, once with HSE06 and twice with dielectric-dependent PBE0, 4 runs (133 atoms): 159 to 554 s each on 16 vCPUs (AMD EPYC).", "r²SCAN relaxation of the glass in our DFT code, with no result, 2 runs: 426 to 489 s each on 16 vCPUs (AMD EPYC, Intel Xeon).", "melt and quench of the insulator on the channel with PET-MAD, 10 runs (299 atoms): 1,429 to 2,260 s each on 16 vCPUs (AMD EPYC).", "r²SCAN relaxation of the stack in our DFT code, 10 runs (299 atoms): 263 to 750 s each on 16 vCPUs (AMD EPYC, Intel Xeon)."]}